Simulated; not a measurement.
{"formula": "TiV3O9", "space_group": "Cc", "property": "effective masses", "method": {"name": "r²SCAN+U without spin–orbit coupling or phonons, as the bare bands' conductivity masses, averaged over each edge's carriers at 300 K", "program": "The DFT code and BoltzTraP2 26.3.1"}, "notes": ["A carrier's mass is the harmonic mean over directions.", "The distance to the next band is the least at one k-point, among the states within 0.1 eV of the edge.", "A density-of-states mass is that of one band with both spins which would hold as many carriers.", "The moments are held in their order, which a real crystal may have lost at 300 K. Another order, even of nearly the same energy, can halve or double a heavy mass.", "These masses can depend strongly on the U, and with the same U two codes differed by a quarter in one of our tests. Real carriers in such a crystal may hop as small polarons, which are left out.", "Coordinates of k are in the reciprocal axes of the conventional cell.", "The remaining notes are on the crystal's structure and ground state.", "r²SCAN+U can choose the wrong magnetic order, or give one to a crystal that really has none.", "A U can give moments to a compound with one d electron that really has none, as it does the metal SrVO₃, and VO₂, whose ions really pair."], "caution": "Some of these results are doubtful; see the notes after them.", "values": {"electron_mass_mₑ": 1.2, "electron_masses_by_direction_mₑ": {"at 16° from the normal to the ab plane": 1.1, "at 16° from a": 1.2, "along b": 1.4}, "electron_density_of_states_mass_mₑ": 0.72, "effective_density_of_conduction_states_at_300_K_per_cm3": 1.5e+19, "conduction_bottom_at": "Γ", "distance_to_the_next_conduction_band_of_its_spin_eV": 0.54, "distance_to_the_conduction_bottom_of_the_other_spin_eV": 0.28, "hole_mass_mₑ": 6.3, "hole_masses_by_direction_mₑ": {"along b": 5.0, "at 14° from a": 6.7, "at 14° from the normal to the ab plane": 7.8}, "hole_density_of_states_mass_mₑ": 6.0, "effective_density_of_valence_states_at_300_K_per_cm3": 3.7e+20, "valence_top_at": "zone-boundary point k = (1, 0, 0)", "distance_to_the_next_valence_band_of_its_spin_eV": 0.0, "distance_to_the_valence_top_of_the_other_spin_eV": 2.25}, "structure": {"cell": {"a": 14.106, "b": 6.979, "c": 10.124, "beta": 126.38}, "sites": [["Ti", "4a", 0, 0.2448, 0], ["V", "4a", 0.122, 0.4045, 0.813], ["V", "4a", 0.2529, 0.0284, 0.7527], ["V", "4a", 0.3684, 0.3984, 0.6767], ["O", "4a", 0.016, 0.355, 0.8392], ["O", "4a", 0.0832, 0.4531, 0.1502], ["O", "4a", 0.1428, 0.1008, 0.0914], ["O", "4a", 0.1919, 0.1824, 0.8141], ["O", "4a", 0.2449, 0.4921, 0.5018], ["O", "4a", 0.3278, 0.1636, 0.6968], ["O", "4a", 0.3495, 0.1224, 0.4046], ["O", "4a", 0.4087, 0.4691, 0.3404], ["O", "4a", 0.4776, 0.381, 0.6549]], "relaxed_in": "r²SCAN+U (U = 1.4 eV on Ti and 1 eV on V)", "starting_structure": "a calculated one from the Alexandria database"}, "ground_state": {"method": "r²SCAN+U", "program": "dft", "energy_above_hull_meV_per_atom": 45, "magnetic_order": "ferromagnetic", "kind_of_order_is_decided_in_this_method": false}, "notes_on_the_results": {"notes": ["The gap of these bands, 0.35 eV, is well under HSE06's, 1.43, but HSE06 can overstate the gaps of such compounds, so either may be the nearer.", "The real crystal may be a metal, without these band edges.", "The remaining notes are on the crystal's structure and ground state.", "The magnetic order is undecided, since the lowest states are too close to rank with confidence."], "on_the_method": {"known_error": "We have no test on magnets or on bands as narrow as its holes', whose masses depend strongly on the functional and the U, and whose real carriers often hop as small polarons."}}, "run_times": {"this_property": ["r²SCAN+U single point with band energies, 5 runs (26 atoms, 108 k-points, spin-polarised): from 44 s (bands at 44 k-points) to 3.8 min (bands at 320 k-points) on 16 vCPUs (AMD EPYC), summing to 10 min.", "BoltzTraP2, band interpolation and Boltzmann transport (26 atoms, 5 bands, 369 irreducible k-points): 4 s on 4 vCPUs (Intel Xeon).", "Together these used 2.8 vCPU-hours."]}}